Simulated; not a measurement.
{"formula": "CsYFeS3", "space_group": "P2_1/m", "property": "relaxed structure and formation energy", "method": {"name": "r²SCAN+rVV10", "program": "dft"}, "notes": ["A learned potential took the relaxation's first steps, and DFT finished it. No distortion of lower symmetry was looked for, except any that an order of spins or orbitals brings, so the crystal may be unstable against one.", "The hull is built from a list of measured and predicted phases of these elements, in the same method. Most of those were relaxed by a learned potential and then loosely by DFT, which in a few left the potential's cell as it was.", "In our tests the cohesive energies of 22 transition metals missed by 0.4 eV per atom on average, and a compound carries its elements' errors in proportion.", "A label such as S1 counts that element's sites, in the structure's order.", "Our list of phases has no other structure of this formula, so none was compared.", "Its gap is called direct or indirect in the zone of the magnetic cell, which is twice as large as the crystal's primitive cell and folds its bands.", "r²SCAN's large moments can open a gap in a chalcogenide or pnictide of Fe, Co or Ni that is really a metal, as FeSe is, though a real gap may also be over twice as wide.", "r²SCAN+rVV10 can choose the wrong magnetic order, or give one to a crystal that really has none.", "r²SCAN puts the magnetic metals Cr, Fe and Co too low in energy beside many of their compounds, so this crystal's energy above the hull may be too high."], "caution": "Some of these results are doubtful; see the notes after them.", "structure": {"cell": {"a": 9.381, "b": 3.954, "c": 9.592, "beta": 111.2}, "sites": [["Cs", "2e", 0.2113, 0.25, 0.2393], ["Y", "2e", 0.6663, 0.25, 0.1419], ["Fe", "2e", 0.0747, 0.25, 0.5947], ["S", "2e", 0.1266, 0.25, 0.8478], ["S", "2e", 0.526, 0.25, 0.8428], ["S", "2e", 0.8175, 0.25, 0.4581]], "relaxed_in": "r²SCAN+rVV10", "before_relaxation": {"source": "a calculated one from the Open Quantum Materials Database", "space_group": "P2_1/m", "cell": {"a": 9.423, "b": 3.991, "c": 9.753, "beta": 111.8}, "sites": [["Cs", "2e", 0.2099, 0.25, 0.2369], ["Y", "2e", 0.6631, 0.25, 0.148], ["Fe", "2e", 0.0766, 0.25, 0.5932], ["S", "2e", 0.1272, 0.25, 0.8402], ["S", "2e", 0.5325, 0.25, 0.8498], ["S", "2e", 0.8123, 0.25, 0.4596]]}}, "values": {"formation_energy_eV_per_atom": -1.632, "energy_above_hull_meV_per_atom": 31, "cohesive_energy_eV_per_atom": 4.84, "band_gap_eV": 0.36, "gap_is_direct": true, "least_direct_gap_eV": 0.36, "density_g_per_cm3": 3.74, "volume_Å3_per_atom": 27.64, "magnetic_order": "antiferromagnetic", "kind_of_order_is_decided_in_this_method": true, "net_moment_μB_per_formula_unit": 0.0, "dimensions_of_bonding": 3, "is_polar": false, "nearest_neighbours_Å": {"Fe–S": 2.29, "Y–S": 2.69, "Cs–S": 3.46}, "neighbours": {"Cs": "7 S at 3.46 to 3.60 Å", "Y": "6 S at 2.69 to 2.85 Å [YS₆ octahedron, angles 84 to 96°]", "Fe": "4 S (1 at 2.29, 1 at 2.30 and 2 at 2.36 Å) and 2 Fe at 2.71 Å [FeS₄ tetrahedron, angles 106 to 114°]", "S1": "1 Fe at 2.30 Å, 2 Y at 2.75 Å and 3 Cs (1 at 3.55 and 2 at 3.57 Å)", "S2": "3 Y (1 at 2.69 and 2 at 2.72 Å) and 2 Cs at 3.46 Å", "S3": "3 Fe (1 at 2.29 and 2 at 2.36 Å), 1 Y at 2.85 Å and 2 Cs at 3.60 Å"}, "shortest_distances_of_other_pairs_Å": {"Y–Fe": 3.43, "Y–Y": 3.86, "Cs–Cs": 3.95}, "lowest_mixture_of_other_formulas": [{"formula": "CsFe2S3", "space_group": "Cmcm", "share_of_atoms": 0.4, "formation_energy_eV_per_atom": -0.954, "structure_is_from": "the Materials Project"}, {"formula": "CsY3S5", "space_group": "Pnma", "share_of_atoms": 0.3, "formation_energy_eV_per_atom": -2.333, "structure_is_by_analogy": true}, {"formula": "CsYS2", "space_group": "P6_3/mmc", "share_of_atoms": 0.267, "formation_energy_eV_per_atom": -2.181, "structure_is_by_analogy": true}, {"formula": "Fe", "share_of_atoms": 0.033}], "energy_above_that_mixture_meV_per_atom": 31}, "notes_on_the_results": {"notes": ["Through its 6 S, Y shares edges with 4 Y and 2 Fe, and a corner with 1 Fe. Through its 4 S, Fe shares edges with 2 Y and 2 Fe, and corners with 1 Y and 2 Fe (Fe–S–Fe 114°). That count leaves out Cs.", "The formation energy is relative to bcc Cs, hcp Y (ferromagnetic in r²SCAN+rVV10, unlike the real metal; the moments lower that metal by about 40 meV per Y atom), ferromagnetic bcc Fe and orthorhombic S₈.", "In its magnetic order, a distortion shifts atoms by up to 0.06 Å, which is averaged out in the structure that is given."], "on_the_method": {"known_error": "On compounds with a large volume per atom in our tests, it missed measured formation enthalpies by 0.06 eV per atom and volumes by 1.7% on average. Its competing phases and elements may have used any of our builds. Put on one zero, their energies agreed within 0.13 meV per atom in nine of ten, but about one magnetic run in fifty ended in another state."}}, "run_times": {"relaxation_and_ground_state": ["The learned potential PET-OMat, first guess at the structure, which DFT may not use (12 atoms): 12 s on 4 vCPUs (AMD EPYC).", "r²SCAN+rVV10 single point (12 atoms, 32 k-points, spin-polarised): 69 s on 4 vCPUs (Intel Xeon).", "r²SCAN+rVV10 relaxation, 5 runs: from 16 s (12 atoms, 120 k-points, 4 steps) to 73 s (48 atoms, 18 k-points, spin-polarised, 6 steps) on 16 vCPUs (Intel Xeon), summing to 2.9 min.", "r²SCAN+rVV10 single point, 18 runs (spin-polarised): from 9 s (24 atoms, 24 k-points, light settings) to 86 s (48 atoms, 36 k-points) on 16 vCPUs (Intel Xeon), summing to 7.7 min.", "r²SCAN+rVV10 single point, 3 runs (12 atoms, 40 k-points, light settings): from 8 s to 43 s (spin-polarised) on 4 vCPUs (Intel Xeon), summing to 80 s.", "r²SCAN+rVV10 single point with band energies, 3 runs (24 atoms, 64 k-points, spin-polarised): from 80 s (bands at 17 k-points) to 94 s (bands at 145 k-points) on 16 vCPUs (Intel Xeon), summing to 4.3 min.", "Together these used 4.2 vCPU-hours."]}}